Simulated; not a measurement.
{"formula": "MgIn5Te8", "space_group": "C2", "property": "relaxed structure and formation energy", "method": {"name": "r²SCAN+rVV10", "program": "dft", "known_error": "On compounds with a large volume per atom in our tests, it missed measured formation enthalpies by 0.06 eV per atom and volumes by 1.7% on average. Its competing phases and elements may have used any of our builds. Put on one zero, their energies agreed within 0.13 meV per atom in nine of ten, but about one magnetic run in fifty ended in another state."}, "notes": ["A learned potential took the relaxation's first steps, and DFT finished it. No distortion of lower symmetry was looked for, except any that an order of spins or orbitals brings, so the crystal may be unstable against one.", "The values with spin–orbit coupling rest on a further run, with no atom moved. All the others leave it out.", "The hull is built from a list of measured and predicted phases of these elements, in the same method. Most of those were relaxed by a learned potential and then loosely by DFT, which in a few left the potential's cell as it was.", "The states at the Fermi level are averaged over about 0.1 eV.", "A label such as In1 counts that element's sites, in the structure's order.", "The formation energy is relative to hcp Mg, fcc In and trigonal Te.", "Our list of phases has no other structure of this formula, so none was compared."], "structure": {"cell": {"a": 9.012, "b": 12.508, "c": 8.942, "beta": 90.02}, "sites": [["Mg", "2a", 0, 0, 0], ["In", "2a", 0, 0.502, 0], ["In", "2b", 0, 0.0014, 0.5], ["In", "2b", 0, 0.503, 0.5], ["In", "4c", 0.2522, 0.2518, 0.2469], ["Te", "4c", 0.0176, 0.1367, 0.7502], ["Te", "4c", 0.0279, 0.6457, 0.2421], ["Te", "4c", 0.2501, 0.867, 0.0231], ["Te", "4c", 0.2417, 0.8607, 0.4763]], "relaxed_in": "r²SCAN+rVV10", "before_relaxation": {"source": "a guess, made by putting other elements into another crystal's structure, and relaxing or resizing it with learned potentials", "space_group": "C2", "cell": {"a": 8.996, "b": 12.64, "c": 9.007, "beta": 90.22}, "sites": [["Mg", "2a", 0, 0, 0], ["In", "2a", 0, 0.4936, 0], ["In", "2b", 0, 0.0038, 0.5], ["In", "2b", 0, 0.4978, 0.5], ["In", "4c", 0.2468, 0.2489, 0.2485], ["Te", "4c", 0.0211, 0.1335, 0.7518], ["Te", "4c", 0.0216, 0.6337, 0.2492], ["Te", "4c", 0.2464, 0.8639, 0.0193], ["Te", "4c", 0.2471, 0.8633, 0.4775]]}}, "values": {"formation_energy_eV_per_atom": -0.467, "energy_above_hull_meV_per_atom": 49, "cohesive_energy_eV_per_atom": 2.97, "band_gap_eV": 0.0, "states_at_fermi_level_per_eV_per_atom": 0.28, "unenhanced_sommerfeld_coefficient_mJ_per_K2_per_mol_of_atoms": 0.66, "density_g_per_cm3": 5.34, "volume_Å3_per_atom": 36.0, "magnetic_order": "none", "formation_energy_with_spin_orbit_eV_per_atom": -0.463, "band_gap_with_spin_orbit_eV": 0.0, "states_at_fermi_level_with_spin_orbit_per_eV_per_atom": 0.29, "dimensions_of_bonding": 3, "is_polar": true, "nearest_neighbours_Å": {"In–Te": 2.81, "Mg–Te": 2.81}, "neighbours": {"Mg": "4 Te (2 at 2.81 and 2 at 2.82 Å) [MgTe₄ tetrahedron, angles 105 to 112°]", "In1, In2 and In4": "4 Te at 2.81 to 2.83 Å [InTe₄ tetrahedron, angles 101 to 121°]", "In3": "4 Te (2 at 2.93 and 2 at 2.94 Å) [InTe₄ tetrahedron, angles 105 to 112°]", "Te1 and Te3": "2 In at 2.81 to 2.83 Å and 1 Mg at 2.81 to 2.82 Å", "Te2 and Te4": "3 In at 2.81 to 2.94 Å"}, "lowest_mixture_of_other_formulas": [{"formula": "MgIn2Te4", "space_group": "I-4", "share_of_atoms": 0.5, "formation_energy_eV_per_atom": -0.606, "structure_is_from": "the Materials Project"}, {"formula": "In7Te10", "space_group": "R32", "share_of_atoms": 0.405, "formation_energy_eV_per_atom": -0.424, "structure_is_from": "the Materials Project"}, {"formula": "InTe", "space_group": "R3m", "share_of_atoms": 0.095, "formation_energy_eV_per_atom": -0.439, "structure_is_by_analogy": true}], "energy_above_that_mixture_meV_per_atom": 49}, "notes_on_the_results": {"notes": ["Through its 4 Te, Mg shares corners with 8 In. Through their 4 Te, In1, In2 and In4 each share corners with 2 Mg and 6 In (In–Te–In 102 to 105°). Through its 4 Te, In3 shares corners with 8 In (In–Te–In 102 to 103°).", "No moments survive from a start with parallel spins.", "Its Fermi level lies about 0.8 eV above a gap of about 1.0 eV, with 1 electron between them for every 14 atoms."]}, "run_times": {"relaxation_and_ground_state": ["The learned potential PET-MAD, first guess at the structure, which DFT may not use (14 atoms): 11 s on 4 vCPUs (AMD EPYC).", "r²SCAN+rVV10 single point, 3 runs (14 atoms): from 14 s (60 k-points, light settings) to 20 s (60 k-points, spin-polarised, light settings) on 16 vCPUs (AMD EPYC), summing to 50 s.", "r²SCAN+rVV10 relaxation, 2 runs (14 atoms): 53 s (72 k-points, 10 steps) and 67 s (192 k-points, 5 steps) on 16 vCPUs (AMD EPYC).", "r²SCAN+rVV10 single point with band energies (14 atoms, 108 k-points, bands at 148 k-points): 67 s on 16 vCPUs (AMD EPYC).", "r²SCAN+rVV10 single point with density of states (14 atoms, 45 k-points, 360-point k-mesh for the density of states): 31 s on 16 vCPUs (AMD EPYC).", "r²SCAN+rVV10+SOC single point with density of states (14 atoms, 45 k-points, 360-point k-mesh for the density of states): 1.8 min on 16 vCPUs (AMD EPYC).", "Together these used 1.7 vCPU-hours."]}}